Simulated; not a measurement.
{"formula": "ScVCo", "space_group": "Imma", "property": "orbital make-up of the electronic states", "method": {"name": "r²SCAN, with Löwdin's projections of the states", "program": "our DFT code", "known_error": "In our tests on 61 crystals, our DFT code and VASP agreed within 0.05 eV on a centre and 1 point on a share nine times in ten, but another choice of orbitals often changes a share by 10 to 60% of itself, and typically moves a centre by 0.1 eV, or by 0.3 for an early metal's d and 0.7 for a metal's p."}, "notes": ["Our DFT code projects the states on free atoms' orbitals, made orthogonal by Löwdin's method, and our own script averages over energy, so counts and shares are approximate.", "A shell's centre is the mean energy of the middle 80% of its filled states, over all its element's atoms, and its marks are the means around their 10% and 90% points. Its count includes its share of the bonds, so a formally empty shell has one too.", "Energies are from the Fermi level, and states are counted down to −12 eV, or −17 for Sc 3d and V 3d. A shell may have gaps between its marks, so its centre is a mean and needn't be a level. Weight in a distant band can pull a mark far out, and the centre too.", "Densities of states are of both spins, and are converged to about 5%, except beside narrow peaks and in dips. Those at the Fermi level are averaged over about 0.1 eV, so beside a steep edge they take in its tail.", "The rest of the states lies in shells that aren't named, such as most elements' outer s, or in no orbital, as between the atoms. Most metals' empty p shells aren't projected on, so their neighbours' counts and shares take in part of that weight.", "The d shell of Sc is wide enough to take in part of the neighbours' states, so its weight in the filled states and at the Fermi level can be too high.", "The remaining notes are on the crystal's structure and ground state.", "r²SCAN puts the magnetic metals Cr, Fe and Co too low in energy beside many of their compounds, so one that has been made can seem unstable, most of all where that element is among its competing phases."], "caution": "The crystal's structure or ground state is in some doubt; see the notes after the results.", "structure": {"cell": {"a": 5.028, "b": 5.23, "c": 6.726}, "sites": [["Sc", "4e", 0, 0.25, 0.6323], ["V", "4c", 0.25, 0.25, 0.25], ["Co", "4a", 0, 0, 0]], "relaxed_in": "r²SCAN", "starting_structure": "a calculated one from the Alexandria database"}, "values": {"filled_shells": {"Sc 3d": {"electrons_per_atom": 1.9, "centre_eV": -1.64, "lower_mark_eV": -3.5, "upper_mark_eV": -0.4}, "V 3d": {"electrons_per_atom": 4.0, "centre_eV": -1.69, "lower_mark_eV": -3.3, "upper_mark_eV": -0.4}, "Co 3d": {"electrons_per_atom": 7.9, "centre_eV": -1.98, "lower_mark_eV": -3.1, "upper_mark_eV": -0.9}}, "states_at_the_fermi_level_per_eV_per_atom": 0.77, "mean_states_per_eV_per_atom_in_ranges_from_the_fermi_level": {"−1.5 to 0 eV": 1.27, "−0.3 to 0 eV": 0.77, "0 to 0.3 eV": 0.81, "0 to 1.5 eV": 1.2}, "shares_at_the_fermi_level_percent": {"V 3d": 46, "Sc 3d": 21, "Co 3d": 21, "the rest": 11}, "states_at_the_fermi_level_per_eV_per_atom_of_its_element": {"Sc 3d": 0.49, "V 3d": 1.06, "Co 3d": 0.49}}, "ground_state": {"method": "r²SCAN", "program": "our DFT code", "energy_above_hull_meV_per_atom": 95, "magnetic_order": "ferrimagnetic", "kind_of_order_is_decided_in_this_method": false}, "notes_on_the_results": {"notes": ["Within 1.5 eV of the Fermi level the density of states, per eV and atom and averaged over about 0.1 eV, is highest (1.68) at −1.25 eV. Within 1.5 eV of the Fermi level it is lowest (0.76) at −0.10 eV.", "The remaining notes are on the crystal's structure and ground state.", "The magnetic order is undecided, since the lowest states are too close to rank with confidence. DFT often gives a metal weak moments that the real one lacks, so this one's may not be real."]}, "run_times": {"this_property": ["Our DFT code, r²SCAN single point with density of states (6 atoms, 10×10×10 k-mesh, 18×18×18 k-mesh for the density of states, spin-polarised): 34 s on 16 vCPUs (AMD EPYC)."]}}